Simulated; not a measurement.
{"formula": "V4ZnGa3", "space_group": "Pmna", "property": "magnetic ground state among collinear orders", "method": {"name": "r²SCAN", "program": "dft", "known_error": "On metals of V to Ni other than oxides and halides in our tests, it told rightly whether a magnet has a net moment or is an antiferromagnet in 82 of 96, made strong magnets' net moments 14% too large on average, and gave moments to 13 of 22 that have no magnetic order. Its competing phases and elements may have used any of our builds. Put on one zero, their energies agreed within 0.13 meV per atom in nine of ten, but about one magnetic run in fifty ended in another state."}, "notes": ["The moments are spins alone, and a site's is that within a sphere whose radius is about 0.4 of its atom's shortest bond.", "A label such as V1 counts that element's sites, in the structure's order.", "The polarisation is averaged over about 0.1 eV.", "Moments that are too large can reverse the polarisation's sign, as they do in iron.", "In our tests r²SCAN made most magnetic metals' net moments too large, a few by over half. A weak moment can be several times too large, and even a large one may not be real."], "caution": "Some of these results are doubtful; see the notes after them.", "structure": {"cell": {"a": 7.85, "b": 5.32, "c": 5.333}, "sites": [["V", "2a", 0, 0, 0], ["V", "2c", 0.5, 0.5, 0], ["V", "4g", 0.25, 0.2609, 0.25], ["Zn", "2b", 0.5, 0, 0], ["Ga", "2d", 0, 0.5, 0], ["Ga", "4g", 0.25, 0.7593, 0.25]], "relaxed_in": "r²SCAN", "starting_structure": "a calculated one from the Alexandria database"}, "values": {"magnetic_order": "ferrimagnetic", "kind_of_order_is_decided_in_this_method": true, "net_moment_μB_per_formula_unit": 0.46, "magnetisation_T": 0.048, "site_moments_μB": {"V1": [1.37, -1.31], "V2": 0.53, "V3": [0.95, -1.11]}, "spin_polarisation_at_fermi_level_percent": 2, "list_of_orders": [{"order": "spins opposed in all of the V1–V3 pairs at 2.72 Å and none of the V1–V1 pairs at 4.73 Å (0.8 to 1.1 μB on only 3/4 of the V)", "energy_meV_per_magnetic_atom": -8.2}, {"order": "spins opposed in all of the V2–V3 pairs at 2.70 Å (0.8 μB on only 3/4 of the V)", "energy_meV_per_magnetic_atom": -4.8}, {"order": "spins opposed in all of the V1–V2 pairs at 3.73 Å and none of the V1–V1 pairs at 4.73 Å (0.3 μB on only half of the V)", "energy_meV_per_magnetic_atom": 0}]}, "ground_state": {"method": "r²SCAN", "program": "dft", "energy_above_hull_meV_per_atom": 72}, "notes_on_the_results": {"notes": ["By their coarse meshes of k-points, the list's energies can be several meV off.", "Spins are opposed in half of the V2–V3 pairs at 2.69 Å and in all of the V1–V3 pairs at 2.75 Å.", "This is the lowest state found from 42 collinear starts. The list's distances and energies, per V, are from rougher runs with fewer k-points, on the structure relaxed from parallel spins. The order that ends lowest has half of V2–V3 at 2.70 Å, all of V1–V3 at 2.72 Å, half of V1–V2 at 3.73 Å and none of V1–V1 at 4.73 Å opposed. With the two compared states relaxed and with the full k-points, this state lies 14.0 meV per V below the state that parallel spins led to. Some spins of a parallel start turned over by themselves, so there is no relaxed parallel state to compare with. The list leaves out further states, from +0.1 up.", "In its magnetic order, a distortion shifts atoms by up to 0.04 Å, which is averaged out in the structure that is given."]}}